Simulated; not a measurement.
{"formula": "Ga2AsP", "space_group": "I-42d", "property": "dielectric response", "method": {"name": "r²SCAN perturbation theory, at 0 K", "program": "dft", "known_error": "In our tests against measurements, in r²SCAN, electronic permittivities of main-group and closed-shell compounds were typically 4% too high (65 crystals), and static ones under 20 were 4% off (85, mostly measured at room temperature)."}, "notes": ["The indices and the reflectance, at normal incidence, hold well below the gap and above the vibrations, and the polarisability is by Clausius and Mossotti's relation. A single permittivity is a mean over directions, and the single index and the reflectance follow from the mean electronic permittivity. The principal indices are listed lowest first, and the birefringence is their spread.", "Tensors have x along a and y in the plane of a and b, and a Born tensor is that of the atom at its site's listed position, with a row for each direction of the field.", "The listed frequencies are harmonic, at Γ and transverse, with each degenerate set given once. Stability away from Γ wasn't calculated.", "The static permittivity is for a cell that keeps its shape, so it leaves out any part from a piezoelectric strain.", "The remaining notes are on the crystal's structure and ground state.", "The gap in r²SCAN is typically 20 to 30% too narrow, by our tests."], "caution": "Some of these results are doubtful; see the notes after them.", "structure": {"cell": {"a": 5.558, "c": 11.104}, "sites": [["Ga", "8d", 0.2621, 0.25, 0.125], ["As", "4a", 0, 0, 0], ["P", "4b", 0, 0, 0.5]], "relaxed_in": "r²SCAN", "starting_structure": "a calculated one from the Alexandria database"}, "values": {"static_permittivity": 12.3, "electronic_permittivity": 10.3, "ionic_permittivity": 2.01, "refractive_index": 3.21, "principal_refractive_indices": [3.214, 3.214, 3.217], "birefringence": 0.003, "reflectance_below_the_gap": 0.276, "electronic_polarisability_Å3_per_formula_unit": 15.5, "static_permittivity_tensor": [[12.3, 0, 0], [0, 12.3, 0], [0, 0, 12.4]], "electronic_permittivity_tensor": [[10.3, 0, 0], [0, 10.3, 0], [0, 0, 10.3]], "born_charges_e": [{"site": "Ga", "mean": 2.14, "tensor": [[2.15, 0, 0], [0, 2.15, 0.02], [0, 0.07, 2.14]]}, {"site": "As", "mean": -1.94, "tensor": [[-1.97, -0.02, 0], [0.02, -1.97, 0], [0, 0, -1.88]]}, {"site": "P", "mean": -2.35, "tensor": [[-2.33, 0.02, 0], [-0.02, -2.33, 0], [0, 0, -2.39]]}], "infrared_active_frequencies_cm-1": [92, 118, 132, 232, 260, 264, 339, 357, 369], "permittivity_that_each_adds": [0.0, 0.0, 0.0, 0.12, 0.27, 0.36, 0.51, 0.4, 0.35], "other_optical_frequencies_cm-1": [129, 209, 210, 244, 245, 357], "highest_polar_longitudinal_frequency_cm-1": 383}, "ground_state": {"method": "r²SCAN", "program": "dft", "energy_above_hull_meV_per_atom": 3, "magnetic_order": "none"}, "notes_on_the_results": {"notes": ["The k-mesh may be coarse for the vibrations. It wasn't refined further, since a small error in their forces would change the static permittivity by under 4%.", "Of the 2.01 that the ions add to the mean permittivity, 0.51 comes from the vibration at 339 cm⁻¹ (kinetic energy 81% P and 18% Ga), 0.40 from that at 357 cm⁻¹ (75% P and 25% Ga) and 0.36 from that at 264 cm⁻¹ (59% As and 40% Ga). The lowest vibration that adds 0.1 or more is at 232 cm⁻¹ (70% As and 21% Ga), and adds 0.12. The polar vibrations' mean frequency, weighted by what each adds and taken over inverse squares, is 305 cm⁻¹.", "The lowest optical vibration's kinetic energy is 64% Ga and 31% As, and the highest one's 80% P and 19% Ga.", "The remaining notes are on the crystal's structure and ground state.", "An estimate puts this formula's other structure higher. It rests on a stored DFT result in the DFT code's r²SCAN+rVV10, shifted by a fit to the scale of the DFT code's r²SCAN. Only the shift depends on a structure that a learned potential relaxed."]}, "run_times": {"this_property": ["r²SCAN DFPT Γ-point phonons, permittivity and Born charges with their ground state (8 atoms, 5×5×5 k-mesh, 8×8×8 k-mesh for the density and further k-points of its own for the field's response): 42 s on 16 vCPUs (AMD EPYC)."]}}